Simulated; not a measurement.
{"formula": "Ba2GdNbO6", "space_group": "Fm-3m", "property": "electric field gradients and quadrupole couplings", "method": {"name": "r²SCAN", "program": "dft", "known_error": "In our tests on 74 crystals, none a known magnet or with a U, 83 quadrupole couplings lay typically 10% from the measured ones, but small ones can be far off, and in four salts with nearly degenerate d orbitals Fe's Mössbauer splittings were mostly 1.6 to 3 times too large."}, "notes": ["The gradients are for atoms at rest. Vzz is the tensor's principal value of largest size. A coupling is the size of eQVzz/h, for the isotope's tabulated quadrupole moment Q (Stone, IAEA, INDC(NDS)-0833, 2021).", "Spin–orbit coupling is left out, which can move the gradients at and beside Gd. In our tests it moved some heavy elements' by next to nothing, and Bi's in Bi₂Se₃ by over half.", "The gradients are those of the magnetic state, whose order, uneven filling of the orbitals or slight distortion can give a site a gradient or an asymmetry that the structure's symmetry forbids. Where it makes a site's atoms differ, the largest is given. An NQR line leaves out the hyperfine field of that order, which would split it.", "The remaining notes are on the crystal's structure and ground state.", "A measured crystal that otherwise matches it is reported with a distortion to a lower symmetry, which the calculated one lacks.", "In a wide-gap oxide of Ti, V, Nb, Ta, Mo or W, the gap in r²SCAN is typically 0 to 15% below the measured edge of absorption, by our tests.", "r²SCAN can choose the wrong magnetic order, or give one to a crystal that really has none."], "caution": "The crystal's structure or ground state is in some doubt; see the notes after the results.", "structure": {"cell": {"a": 8.521}, "sites": [["Ba", "8c", 0.25, 0.25, 0.25], ["Gd", "4a", 0, 0, 0], ["Nb", "4b", 0.5, 0.5, 0.5], ["O", "24e", 0.2659, 0, 0]], "relaxed_in": "r²SCAN", "starting_structure": "a calculated one from the Materials Project"}, "values": {"sites": {"Ba": {"Vzz_1e21_V_per_m2": 0.0}, "Gd": {"Vzz_1e21_V_per_m2": 0.0}, "Nb": {"Vzz_1e21_V_per_m2": 0.0}, "O": {"Vzz_1e21_V_per_m2": -1.41, "asymmetry": 0.0, "Vzz_axis": "along ⟨100⟩ (towards a neighbouring Nb)", "isotope": "17O", "quadrupole_coupling_size_MHz": 0.871, "highest_NQR_line_MHz": 0.261}}}, "ground_state": {"method": "r²SCAN", "program": "dft", "energy_above_hull_meV_per_atom": 5, "magnetic_order": "ferromagnetic", "kind_of_order_is_decided_in_this_method": false}, "notes_on_the_results": {"notes": ["Among the atoms of O, Vzz lies along 3 different directions.", "By Löwdin's projections, O's p orbital along the axis of Vzz holds 1.65 electrons, and the two across it 1.66 each on average. These counts move charge from anions to cations, so they compare only between sites with like neighbours, and to about 0.03 electron. In our tests an imbalance of under 0.2 electron followed the gradient poorly.", "The remaining notes are on the crystal's structure and ground state.", "The crystal lies 5 meV per atom above another structure of this formula, a measured one (COD 1528500) in space group I4/m.", "The magnetic order is undecided, since the lowest states are too close to rank with confidence.", "The gap depends on the order: in r²SCAN and on the same k-points, another state, with opposed spins and no net moment, has a gap that is 0.23 eV wider."]}, "run_times": {"this_property": ["r²SCAN single point with electric field gradients (10 atoms, 6×6×6 k-mesh, spin-polarised): 13 s on 4 vCPUs (AMD EPYC).", "r²SCAN single point (10 atoms, 6×6×6 k-mesh, spin-polarised): 21 s on 4 vCPUs (AMD EPYC).", "Together these used 2.3 vCPU-minutes."]}}